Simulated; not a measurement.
{"formula": "AlAs", "space_group": "F-43m", "property": "a dopant's or impurity's charge states, levels and formation energy", "of": {"defect": "interstitial Ta"}, "series": ["Guests between the atoms in AlAs (F-43m)", "Ta between the atoms in different crystals"], "results": {"r²SCAN": {"method": {"name": "r²SCAN supercell at one k-point, searched from several starting structures in PBEsol, corrected for its size, and set against HSE06's band edges, with the energies of the states that are stable or nearly so from a larger supercell of 128 atoms", "program": "VASP 6.6.1 for the supercells and the alignment of the band edges, and our DFT code for the host's permittivities, gap in HSE06 and competing phases, with our own scripts for the search, the relaxations and the size correction", "known_error": "As it's run here, against 10 measured levels of interstitials (all in Si or Ge), this method was 0.08 eV off on average, or 7% of the gap (18% at worst), where guessing mid-gap is 27% off. Any that it didn't find in the gap (2) count as at its edge. That passed our mark. As it's run here, against 33 measured levels of 4d and 5d metals on a site (21 in Si or Ge), this method was 0.18 eV off on average, or 14% of the gap (35% at worst), and mostly too high, where guessing mid-gap is 26% off. Any that it didn't find in the gap (5) count as at its edge. That passed our mark. The tests of the method as it's run here weren't blind: the calculation, and our rules for which values count, were refined after results on those cases had been seen, though nothing was fitted to them. Formation energies were checked only for 8 interstitial 3d metals in Si, and were 0.43 eV (16%) from measured ones on average, and mostly too low.", "formation_energies": "They are VASP's, all lowered by 0.04 eV, which is our DFT code's difference from it on single points at a charge of +2, each with its own elements. That is because VASP's PAW files here are lighter."}, "values": {"host_band_gap_in_HSE06_eV": 2.09, "stable_charges": [2, 1, 0], "transition_levels": [{"charges": "+2/+1", "above_valence_band_eV": 1.12, "below_conduction_band_eV": 0.96}, {"charges": "+1/0", "above_valence_band_eV": 1.61, "below_conduction_band_eV": 0.48}], "formation_energy_with_fermi_level_at_valence_band_top_eV": {"+4": 2.44, "+3": 1.95, "+2": 1.83, "+1": 2.96, "0": 4.56, "-1": 6.65}, "formation_energy_with_fermi_level_in_mid_gap_eV": 3.92, "growth_for_these_energies": {"favours_the_defect": "most", "chemical_potentials_from_elements_at_0_K_eV": {"Ta": -0.38}, "in_equilibrium_with": ["solid TaAl₃ from the Materials Project", "solid TaAs from the Materials Project"]}, "unpaired_electrons": {"+2": 3, "+1": 2, "0": 1}, "capture_of_a_carrier": {"charge_before": 1, "captures": "hole", "zero_phonon_line_eV": 1.12, "relaxation_energy_eV": 0.22, "mean_phonon_energy_meV": 38, "huang_rhys_factor": 5.8, "classical_barrier_to_nonradiative_capture_eV": 0.92, "emission_peak_if_radiative_eV": 0.9, "emission_width_at_300_K_eV": 0.27}}, "bader_charges": {"method": "Bader's partition of r²SCAN's density in our DFT code, on VASP's structures and spins, in units of e. They are usually much smaller than formal charges.", "by_the_cell's_charge": {"+2": {"guest": 0.59, "nearest_neighbours": [{"element": "Al", "count": 4, "mean_charge": 2.07, "in_the_perfect_crystal": 2.11}, {"element": "As", "count": 6, "mean_charge": -1.97, "in_the_perfect_crystal": -2.11}]}, "+1": {"guest": 0.23, "nearest_neighbours": [{"element": "Al", "count": 4, "mean_charge": 2.07, "in_the_perfect_crystal": 2.11}, {"element": "As", "count": 6, "mean_charge": -2.0, "in_the_perfect_crystal": -2.11}]}, "0": {"guest": -0.09, "nearest_neighbours": [{"element": "Al", "count": 4, "mean_charge": 2.06, "in_the_perfect_crystal": 2.11}, {"element": "As", "count": 6, "mean_charge": -2.03, "in_the_perfect_crystal": -2.11}]}}}, "second_code": {"method": "Our DFT code repeated the stable states in r²SCAN as single points on VASP's structures and spins, with its own PAW files and its own energies of the elements. It then searched each for a lower electronic state, with the spin free and the atoms held. The structures, the band edges, any change in a larger supercell and any hydrogen-like estimate are taken from the first calculation, so those aren't checked.", "levels_above_valence_band": {"(+2/+1)": {"VASP_eV": 1.12, "dft_eV": 1.13, "difference_as_percent_of_the_gap": 0.3}, "(+1/0)": {"VASP_eV": 1.61, "dft_eV": 1.61, "difference_as_percent_of_the_gap": 0.1}}, "formation_energy_from_the_elements_in_mid_gap": {"VASP_eV": 3.57, "dft_eV": 3.54, "difference_as_percent": -1.0}, "search_by_charge": {"+2": "It found no state more than 0.05 eV lower.", "+1": "It found no state more than 0.05 eV lower.", "0": "It found no state more than 0.05 eV lower."}}}, "HSE06": {"method": {"name": "HSE06 supercell at one k-point, with the atoms relaxed from where r²SCAN left them after a search in PBEsol, and corrected for its size, with r²SCAN's changes of energy in a larger supercell of 128 atoms", "program": "Our DFT code, after the semilocal runs in VASP 6.6.1, with our own scripts for the search, the relaxations and the size correction", "known_error": "As it's run here, against 9 measured levels of interstitials (all in Si or Ge), this method was 0.13 eV off on average, or 12% of the gap (28% at worst), where guessing mid-gap is 26% off. Any that it didn't find in the gap (2) count as at its edge. That missed our pass mark, since it lacked over a fifth of the levels. It gave no value for 1 more. As it's run here, against 33 measured levels of 4d and 5d metals on a site (21 in Si or Ge), this method was 0.12 eV off on average, or 10% of the gap (32% at worst), and mostly too high, where guessing mid-gap is 26% off. Any that it didn't find in the gap (6) count as at its edge. That passed our mark. The tests of the method as it's run here weren't blind: the calculation, and our rules for which values count, were refined after results on those cases had been seen, though nothing was fitted to them."}, "values": {"host_band_gap_eV": 2.09, "stable_charges": [2, 1, 0], "transition_levels": [{"charges": "+2/+1", "above_valence_band_eV": 1.12, "below_conduction_band_eV": 0.97}, {"charges": "+1/0", "above_valence_band_eV": 1.61, "below_conduction_band_eV": 0.48}], "capture_of_a_carrier": {"charge_before": 1, "captures": "hole", "zero_phonon_line_eV": 1.12, "relaxation_energy_eV": 0.19, "mean_phonon_energy_meV": 41, "huang_rhys_factor": 4.8, "classical_barrier_to_nonradiative_capture_eV": 1.1, "emission_peak_if_radiative_eV": 0.92, "emission_width_at_300_K_eV": 0.26}}}, "DD-RSH-CAM": {"method": {"name": "DD-RSH-CAM supercell at one k-point, with the atoms relaxed from where r²SCAN left them after a search in PBEsol, and corrected for its size, with r²SCAN's changes of energy in a larger supercell of 128 atoms", "program": "Our DFT code, after the semilocal runs in VASP 6.6.1, with our own scripts for the search, the relaxations and the size correction", "known_error": "As it's run here, against 9 measured levels of interstitials (all in Si or Ge), this method was 0.23 eV off on average, or 20% of the gap (54% at worst), and mostly too high, where guessing mid-gap is 26% off. Any that it didn't find in the gap (2) count as at its edge. That missed our pass mark, since it lacked over a fifth of the levels. It gave no value for 1 more. As it's run here, against 31 measured levels of 4d and 5d metals on a site (21 in Si or Ge), this method was 0.17 eV off on average, or 13% of the gap (32% at worst), and mostly too high, where guessing mid-gap is 25% off. Any that it didn't find in the gap (6) count as at its edge. That passed our mark. It gave no value for 2 more. The tests of the method as it's run here weren't blind: the calculation, and our rules for which values count, were refined after results on those cases had been seen, though nothing was fitted to them."}, "values": {"host_band_gap_eV": 2.23, "stable_charges": [2, 1, 0, -1], "transition_levels": [{"charges": "+2/+1", "above_valence_band_eV": 1.2, "below_conduction_band_eV": 1.03}, {"charges": "+1/0", "above_valence_band_eV": 1.68, "below_conduction_band_eV": 0.56}, {"charges": "0/-1", "above_valence_band_eV": 2.14, "below_conduction_band_eV": 0.09}], "capture_of_a_carrier": {"charge_before": 1, "captures": "hole", "zero_phonon_line_eV": 1.2, "relaxation_energy_eV": 0.19, "mean_phonon_energy_meV": 41, "huang_rhys_factor": 4.7, "classical_barrier_to_nonradiative_capture_eV": 1.34, "emission_peak_if_radiative_eV": 1.01, "emission_width_at_300_K_eV": 0.26}}}}, "agreement": "The functionals r²SCAN, HSE06 and DD-RSH-CAM agree that this defect can turn positive (a donor level), but not on whether it can also turn negative (an acceptor level): in r²SCAN and HSE06 it is stable at a charge of +2, +1 and 0; in DD-RSH-CAM at +2, +1, 0 and −1. A level counts here however deep it is, and needn't dope the crystal. Of the levels that can be compared, (+1/0) differs most: r²SCAN, HSE06 and DD-RSH-CAM put it 77%, 77% and 75% of the way up their gaps, and differ by 2% of the gap. These results aren't independent: the hybrids start from r²SCAN's structures and spins, or from each other's, and try no other charge, and r²SCAN takes HSE06's band edges.", "formation_energy_from_the_elements_in_mid_gap": {"about": "The guest comes from its element at 0 K, and any atom that it replaces returns to its own, so no compound limits their chemical potentials. The Fermi level is in the middle of HSE06's gap, and each method has its own lowest charge there. The elements have r²SCAN's structures and magnetic orders in each method, but for weak moments and moves worth under 0.05 eV, and any change that r²SCAN found in a larger supercell is added in each. Unless it's noted otherwise, the r²SCAN and rev-vdW-DF2 values are VASP's, shifted by our DFT code's difference from it on single points in r²SCAN. The HSE06 value comes from the same code and supercells as its levels, with no dispersion forces. The rev-vdW-DF2 value comes from single points in VASP on r²SCAN's structures and spins, at each charge within 0.5 eV of the lowest in r²SCAN. HSE06's and rev-vdW-DF2's formation energies haven't been checked against measurements. The charge in mid-gap is +2 in r²SCAN, +2 in HSE06, +1 in rev-vdW-DF2. HSE06's value rests on elemental Ta, and a hybrid is poorly suited to a metal with partly filled d bands.", "r²SCAN": {"program": "VASP, shifted towards our DFT code", "charge": 2, "energy_eV": 3.54}, "HSE06": {"program": "our DFT code", "charge": 2, "energy_eV": 3.46, "by_charge_with_fermi_level_at_valence_band_top_eV": {"+2": 1.37, "+1": 2.49, "0": 4.1}}, "rev-vdW-DF2": {"program": "VASP, shifted towards our DFT code", "charge": 1, "energy_eV": 3.78}, "agreement": {"on_the_sign": "they agree", "spread_eV": 0.32, "spread_as_percent_of_the_mean_size": 9}}, "explaining_quantities": {"about": "These are for the first supercell, and the charges that came out stable, except those whose energy is only an estimate. Each functional relaxes from the last one's structure, and stops once it's predicted to gain under 8 meV more (16 in r²SCAN, after its first step), so distances may be a few hundredths of an Å off its own minimum, or still the last one's. One k-point can split bonds that should be equal, by as much as 6% for a soft centre in a narrow gap, and so a splitting of that size doesn't show a real distortion. A guest's move off its site may be false too. Orbitals are Kohn–Sham ones at the supercell's one k-point, which misses the band edges, and count from that functional's own valence-band top with no correction for the cell's charge, so they aren't transition levels. The nearest atoms needn't all be bonded.", "host_band_edges_on_r²SCAN's_structure_with_the_mean_potentials_aligned": {"r²SCAN": {"valence_band_top_eV": 0.0, "conduction_band_bottom_eV": 1.81}, "HSE06": {"valence_band_top_eV": -0.24, "conduction_band_bottom_eV": 1.85}}, "host_static_permittivity_in_r²SCAN_principal_values": [10.2, 10.2, 10.2], "r²SCAN": {"moments_and_shares": "within VASP's atomic spheres", "by_charge": {"+2": {"nearest_atoms_Å": {"Al": [2.65, 2.65, 2.66, 2.66], "As": [2.83, 2.84, 2.84, 2.84, 2.84, 2.85]}, "largest_move_of_a_host_atom_Å": 0.2, "the_cell's_moment_μB": 3, "moment_on_the_guest_μB": 1.51, "highest_filled_orbital": {"eV": 0.25, "percent_on_the_guest": 60}, "lowest_empty_orbital": {"eV": 1.46, "percent_on_the_guest": 66}}, "+1": {"nearest_atoms_Å": {"Al": [2.55, 2.63, 2.65, 2.65], "As": [2.83, 2.83, 2.84, 2.84, 2.88, 2.88]}, "largest_move_of_a_host_atom_Å": 0.19, "the_cell's_moment_μB": 2, "moment_on_the_guest_μB": 0.99, "highest_filled_orbital": {"eV": 1.12, "percent_on_the_guest": 65}, "lowest_empty_orbital": {"eV": 1.66, "percent_on_the_guest": 64}}, "0": {"nearest_atoms_Å": {"Al": [2.53, 2.54, 2.64, 2.64], "As": [2.8, 2.86, 2.86, 2.87, 2.87, 2.89]}, "largest_move_of_a_host_atom_Å": 0.19, "the_cell's_moment_μB": 1, "moment_on_the_guest_μB": 0.5, "highest_filled_orbital": {"eV": 1.35, "percent_on_the_guest": 63}, "lowest_empty_orbital": {"eV": 1.91, "percent_on_the_guest": 60}}}}, "HSE06": {"moments_and_shares": "Hirshfeld's and Voronoi's, in our DFT code", "by_charge": {"+2": {"nearest_atoms_Å": {"Al": [2.67, 2.67, 2.68, 2.68], "As": [2.82, 2.82, 2.82, 2.82, 2.82, 2.83]}, "largest_move_of_a_host_atom_Å": 0.22, "the_cell's_moment_μB": 3, "moment_on_the_guest_μB": 1.75, "highest_filled_orbital": {"eV": 0.22, "percent_on_the_guest": 38}, "lowest_empty_orbital": {"eV": 1.91, "percent_on_the_guest": 33}}, "+1": {"nearest_atoms_Å": {"Al": [2.56, 2.66, 2.66, 2.67], "As": [2.81, 2.82, 2.82, 2.82, 2.86, 2.87]}, "largest_move_of_a_host_atom_Å": 0.21, "the_cell's_moment_μB": 2, "moment_on_the_guest_μB": 1.15, "highest_filled_orbital": {"eV": 1.13, "percent_on_the_guest": 39}, "lowest_empty_orbital": {"eV": 2.12, "percent_on_the_guest": 32}}, "0": {"nearest_atoms_Å": {"Al": [2.54, 2.55, 2.66, 2.66], "As": [2.78, 2.84, 2.85, 2.85, 2.85, 2.87]}, "largest_move_of_a_host_atom_Å": 0.2, "the_cell's_moment_μB": 1, "moment_on_the_guest_μB": 0.58, "highest_filled_orbital": {"eV": 1.38, "percent_on_the_guest": 36}, "lowest_empty_orbital": {"eV": 2.35, "percent_on_the_guest": 28}}}}, "DD-RSH-CAM": {"moments_and_shares": "Hirshfeld's and Voronoi's, in our DFT code", "by_charge": {"+2": {"nearest_atoms_Å": {"Al": [2.67, 2.67, 2.68, 2.68], "As": [2.82, 2.82, 2.82, 2.82, 2.82, 2.83]}, "largest_move_of_a_host_atom_Å": 0.22, "the_cell's_moment_μB": 3, "moment_on_the_guest_μB": 1.76, "highest_filled_orbital": {"eV": 0.14, "percent_on_the_guest": 37}, "lowest_empty_orbital": {"eV": 2.08, "percent_on_the_guest": 32}}, "+1": {"nearest_atoms_Å": {"Al": [2.56, 2.66, 2.66, 2.67], "As": [2.81, 2.82, 2.82, 2.82, 2.86, 2.86]}, "largest_move_of_a_host_atom_Å": 0.21, "the_cell's_moment_μB": 2, "moment_on_the_guest_μB": 1.17, "highest_filled_orbital": {"eV": 1.12, "percent_on_the_guest": 38}, "lowest_empty_orbital": {"eV": 2.27, "percent_on_the_guest": 30}}, "0": {"nearest_atoms_Å": {"Al": [2.55, 2.55, 2.66, 2.66], "As": [2.78, 2.84, 2.84, 2.85, 2.85, 2.86]}, "largest_move_of_a_host_atom_Å": 0.2, "the_cell's_moment_μB": 1, "moment_on_the_guest_μB": 0.6, "highest_filled_orbital": {"eV": 1.34, "percent_on_the_guest": 35}, "lowest_empty_orbital": {"eV": 2.49, "percent_on_the_guest": 27}}, "-1": {"nearest_atoms_Å": {"Al": [2.54, 2.56, 2.6, 2.6], "As": [2.84, 2.84, 2.84, 2.85, 2.85, 2.86]}, "largest_move_of_a_host_atom_Å": 0.13, "the_cell's_moment_μB": 0, "highest_filled_orbital": {"eV": 1.55, "percent_on_the_guest": 36}, "lowest_empty_orbital": {"eV": 2.84, "percent_on_the_guest": 4}}}}}, "structure": {"host": {"relaxed_in": "r²SCAN", "relaxed_by": "our DFT code", "cell": {"a": 5.679}, "sites": [["Al", "4a", 0, 0, 0], ["As", "4c", 0.25, 0.25, 0.25]], "starting_structure": "a measured one from the Crystallography Open Database"}, "defect_in_r²SCAN": {"supercell_vectors_Å": [[-8.518, 0.0, 8.518], [0.0, 8.518, 8.518], [-8.518, 8.518, 0.0]], "the_16_nearest_atoms_from_the_guest_by_charge_Å": {"+2": [["Al", -1.53, 1.52, -1.53], ["Al", 1.53, 1.52, 1.53], ["Al", -1.53, -1.55, 1.53], ["Al", 1.53, -1.55, -1.53], ["As", 0.0, 2.83, 0.0], ["As", -2.84, -0.01, 0.01], ["As", 0.01, -0.01, -2.84], ["As", 2.84, -0.01, -0.01], ["As", -0.01, -0.01, 2.84], ["As", 0.0, -2.85, 0.0], ["Al", 1.45, 4.26, -1.44], ["Al", -1.44, 4.25, 1.45], ["Al", -4.26, 1.43, 1.45], ["Al", 1.45, 1.43, -4.26], ["Al", 4.27, 1.43, -1.45], ["Al", -1.45, 1.43, 4.27]], "+1": [["Al", -1.49, 1.43, -1.49], ["Al", 1.53, 1.48, 1.54], ["Al", -1.55, -1.5, 1.52], ["Al", 1.53, -1.51, -1.55], ["As", 0.01, -2.83, 0.01], ["As", 0.03, 2.83, 0.03], ["As", 2.84, -0.01, -0.01], ["As", -0.01, -0.01, 2.84], ["As", 0.04, -0.01, -2.88], ["As", -2.88, -0.01, 0.04], ["Al", 1.45, 4.23, -1.42], ["Al", -1.43, 4.23, 1.45], ["Al", -1.43, -4.26, -1.43], ["Al", 4.26, 1.41, -1.45], ["Al", -1.45, 1.41, 4.27], ["Al", -1.42, -1.45, -4.27]], "0": [["Al", -1.47, 1.47, -1.45], ["Al", 1.47, 1.47, 1.46], ["Al", 1.55, -1.48, -1.54], ["Al", -1.55, -1.48, 1.54], ["As", 0.0, -2.8, 0.0], ["As", -0.05, 0.0, 2.86], ["As", 0.04, 0.0, -2.86], ["As", -2.87, -0.01, 0.04], ["As", 2.87, 0.0, -0.04], ["As", 0.0, 2.89, 0.0], ["Al", -1.43, -4.24, -1.42], ["Al", 1.42, -4.24, 1.42], ["Al", 1.41, -1.42, 4.25], ["Al", -1.41, -1.43, -4.25], ["Al", -4.26, -1.43, -1.41], ["Al", 4.26, -1.43, 1.41]]}}}, "notes": {"on all the methods": ["Charges from +5 to −1 were calculated, in a supercell of 54 atoms whose images lie 12.0 Å apart. There, at one mean-value k-point, away from Γ, VASP relaxed 89 defect structures with PBEsol, and then, with r²SCAN, the best at each charge that the defect held. A relaxation stops, often at its first step in the second functional, once it is predicted to gain under 4 meV more in the first or 8 meV in the second (16 after its first step), and that gain is counted. One that runs out of steps may have up to 50 meV left. The size correction (after Kumagai and Oba) uses a static permittivity of 10.3. Of the structures in PBEsol, 60 began from random places, at charges of +3, +2, +1, 0 and −1. Where PBEsol left other forms near the best there, the lowest few were relaxed in r²SCAN too. Last, four in PBEsol began from the best structure of a nearby charge. That stage found no clearly lower state that is counted.", "Only its likeliest places and some random ones were calculated, so a lower one may have been missed.", "A guest that takes a host atom's site, and leaves that atom between the others, can count as this defect too, but the search often misses such forms. The values aren't compared with those of the two as separate defects, which may cost less.", "Only the nearest neighbours are listed, so longer bonds may be left out.", "Every value leaves out spin–orbit coupling, which in r²SCAN narrows the host's gap by 0.09 eV (5%). It is strong in the 5d shell of Ta, so any level or spin that involves that shell is less sure.", "The host was relaxed with its symmetry kept. On a coarser k-mesh that both codes took, VASP's gap with the supercell's PAW files differs from our DFT code's in HSE06 by +0.011 eV (+0.5%), and in DD-RSH-CAM by +0.055 eV (+2.5%). The conduction-band bottom is set by our DFT code's gap, so depths below it from VASP's cells would change by as much against VASP's own.", "DD-RSH-CAM's share of exact exchange comes from the electronic permittivity in r²SCAN, and wasn't made self-consistent. Fitted to the screening in the random-phase approximation on r²SCAN's bands, its inverse range is 1.19 Å⁻¹.", "The search can still miss a lower structure. In 91 settled defects of a random sample, twelve further random starting structures at each charge that they held lowered the least energy at some Fermi level by over 0.1 eV in 11, in r²SCAN's first supercell. The median of those falls was 0.4 eV (17% of the gap), and the largest 1.9 eV. Counting unstable charges too, 27 of 424 states fell by over 0.1 eV. This record's values include no such further random structures.", "To scale any error here, 0.1 eV is 4.8% of this crystal's gap in HSE06. The tests and other runs of ours that the methods' notes cite mostly used earlier builds of the programs."], "on r²SCAN": ["Aligned by the mean electrostatic potential, HSE06's valence-band top lies 0.24 eV below r²SCAN's, and its conduction-band bottom 0.05 eV above r²SCAN's, whose gap is 1.81 eV with the supercell's settings. Unless it is said below, a deep level stays put while those edges move, so its depth changes by that edge's shift.", "With r²SCAN, VASP also relaxed the states that are stable or nearly so in a larger supercell, of 128 atoms whose images lie 16.1 Å apart, and corrected them likewise. That changed their energies by −0.10 eV at +3, −0.06 eV at +2, +0.01 eV at +1, +0.02 eV at 0 and −0.03 eV at −1. The results include those changes, while the structures and the relaxation that follows a capture are the first cell's. Any other charge takes the change of the nearest one that was repeated. Counting from the valence-band top, the first cell alone gave (+2/+1) at 1.06 eV; (+1/0) at 1.59 eV.", "No negative state was found to be stable in the gap (though −1 misses by under 0.01 eV).", "At a charge of +2, with three unpaired electrons and 83% of the atoms' spin on one Ta, it has 4 Al at 2.66 Å and 6 As at 2.84 Å. At a charge of +1, with two unpaired electrons and 81% of the atoms' spin on one Ta, it has 4 Al at 2.55 to 2.65 Å and 6 As at 2.83 to 2.88 Å. At a charge of 0, with one unpaired electron and 77% of the atoms' spin on one Ta, it has 4 Al at 2.53 to 2.64 Å and 6 As at 2.80 to 2.89 Å.", "From its element at 0 K, whatever else that would form, it costs 0.38 eV less.", "At a charge of +1 the defect can capture a hole from the valence-band top, which frees 1.12 eV. The atoms then move, by 1.4 amu^½ Å in mass-weighted distance, and give 0.22 eV to phonons, so the emission peaks at 0.90 eV. Of that relaxation, 0.07 eV is the correction for the cell's size, mostly for the ions' polarisation beyond it. The motion and its forces are only those within the cell. By the forces that set off that motion, the phonons' mean energy is 38 meV, and so the Huang–Rhys factor is 5.8. That makes the band 0.22 eV wide at half its height in the cold, and 0.27 eV at 300 K. The two states' parabolas cross 0.92 eV up, which is the classical barrier to capture without light. Any error in HSE06's gap passes into these energies. Stiff modes rule the phonons' mean energy, so the Huang–Rhys factor is a lower bound. This isn't the light of a transition within Ta's own d or f shells, which wasn't calculated. In our tests of an earlier version of this method in GaN, emission peaks were 0.15 to 0.9 eV too low, or 4 to 26% of its gap.", "Where Ta has a partly filled d or f shell, its levels are less sure, since r²SCAN misplaces such a shell.", "With the Fermi level at the valence-band top, the formation energy is 2.92 eV at a charge of +5. By these runs that charge is never stable, and in a larger cell the defect may not keep it.", "The size correction reaches 3.3 eV in the first supercell, so the energy at a charge of +4 and +3 is less sure.", "The chemical potentials rest on energies at 0 K in r²SCAN, by our DFT code, of the elements, the host and any competing phases, each relaxed within its symmetry and searched for lower magnetic states in small cells. Those phases were picked from lists of known and predicted crystals by earlier calculations and learned potentials' estimates, so one may have been missed. Unmeasured cells that seem to be only the host with a little of the guest weren't counted."], "on HSE06": ["Our DFT code then relaxed the perfect cell and seven of the defect's structures in HSE06, on the same lattice. The perfect cell's atoms hardly moved. The valence-band top is the perfect cell's highest level, moved by HSE06's step from its k-point to the true top, and the gap of 2.1 eV is HSE06's by our DFT code.", "At each structure's end our DFT code searched for a lower electronic state, with the net spin free. The atoms were held in that search, so it can miss a state that is lower only once they have moved. For the states that count it found none more than 0.03 eV lower.", "With r²SCAN, VASP also relaxed the states that are stable or nearly so in a larger supercell, of 128 atoms whose images lie 16.1 Å apart, and corrected them likewise. That changed their energies by −0.10 eV at +3, −0.06 eV at +2, +0.01 eV at +1, +0.02 eV at 0 and −0.03 eV at −1. HSE06 wasn't run in that cell, and its energies at those charges are given the same changes. Any other charge takes the change of the nearest one that was repeated.", "As the Fermi level rises through the gap, the defect's charge goes from +2 to +1, then 0. (+2/+1) lies 1.12 eV above the valence-band top and 0.97 eV below the conduction-band bottom. (+1/0) lies 1.61 eV above the valence-band top and 0.48 eV below the conduction-band bottom. No negative state was found to be stable in the gap (though −1 misses by under 0.01 eV).", "Counting from the valence-band top, the study from r²SCAN's energies, in the same gap, has (+2/+1) at 1.12 eV; (+1/0) at 1.61 eV.", "At a charge of +2, with three unpaired electrons and 58% of the atoms' spin on one Ta, it has 4 Al at 2.67 Å and 6 As at 2.82 Å. At a charge of +1, with two unpaired electrons and 57% of the atoms' spin on one Ta, it has 4 Al at 2.56 to 2.67 Å and 6 As at 2.81 to 2.87 Å. At a charge of 0, with one unpaired electron and 57% of the atoms' spin on one Ta, it has 4 Al at 2.54 to 2.66 Å and 6 As at 2.78 to 2.87 Å.", "The defect's own relaxation in HSE06 gained 0.01 eV at +5, 0.00 eV at +4, 0.02 eV at +3, 0.02 eV at +2, 0.02 eV at +1, 0.02 eV at 0 and 0.02 eV at −1.", "At a charge of +1 the defect can capture a hole from the valence-band top, which frees 1.12 eV. The atoms then move, by 1.5 amu^½ Å in mass-weighted distance, and give 0.19 eV to phonons, so the emission peaks at 0.92 eV. Of that relaxation, 0.07 eV is the correction for the cell's size, mostly for the ions' polarisation beyond it. The motion and its forces are only those within the cell. By the forces that set off that motion, the phonons' mean energy is 41 meV, and so the Huang–Rhys factor is 4.8. That makes the band 0.21 eV wide at half its height in the cold, and 0.26 eV at 300 K. The two states' parabolas cross 1.1 eV up, which is the classical barrier to capture without light. Any error in HSE06's gap passes into these energies. Stiff modes rule the phonons' mean energy, so the Huang–Rhys factor is a lower bound. This isn't the light of a transition within Ta's own d or f shells, which wasn't calculated. This hybrid's light, as it's calculated here, wasn't checked against measurement.", "Where Ta has a partly filled d or f shell, its levels are less sure, since its starting structures and spins come from semilocal functionals, and a hybrid too can misplace such a shell."], "on DD-RSH-CAM": ["Our DFT code then relaxed the perfect cell and seven of the defect's structures in DD-RSH-CAM, on the same lattice. The perfect cell's atoms hardly moved. The valence-band top is the perfect cell's highest level, moved by DD-RSH-CAM's step from its k-point to the true top, and the gap of 2.2 eV is DD-RSH-CAM's by our DFT code. DD-RSH-CAM's share of exact exchange falls from 100% at short range to 12% at long range, which is the inverse of the crystal's electronic permittivity, and is half way between at 0.4 Å.", "At each structure's end our DFT code searched for a lower electronic state, with the net spin free. The atoms were held in that search, so it can miss a state that is lower only once they have moved. For the states that count it found none more than 0.03 eV lower.", "With r²SCAN, VASP also relaxed the states that are stable or nearly so in a larger supercell, of 128 atoms whose images lie 16.1 Å apart, and corrected them likewise. That changed their energies by −0.10 eV at +3, −0.06 eV at +2, +0.01 eV at +1, +0.02 eV at 0 and −0.03 eV at −1. DD-RSH-CAM wasn't run in that cell, and its energies at those charges are given the same changes. Any other charge takes the change of the nearest one that was repeated.", "As the Fermi level rises through the gap, the defect's charge goes from +2 to +1, then 0, then −1. (+2/+1) lies 1.20 eV above the valence-band top and 1.03 eV below the conduction-band bottom. (+1/0) lies 1.68 eV above the valence-band top and 0.56 eV below the conduction-band bottom. (0/−1) lies 2.14 eV above the valence-band top and 0.09 eV below the conduction-band bottom.", "Counting from the valence-band top, the study from r²SCAN's energies, in HSE06's gap of 2.1 eV, has (+2/+1) at 1.12 eV; (+1/0) at 1.61 eV. That puts (+2/+1) 0.97 eV and (+1/0) 0.48 eV below HSE06's conduction-band bottom.", "At a charge of +2, with three unpaired electrons and 59% of the atoms' spin on one Ta, it has 4 Al at 2.67 Å and 6 As at 2.82 Å. At a charge of +1, with two unpaired electrons and 58% of the atoms' spin on one Ta, it has 4 Al at 2.56 to 2.67 Å and 6 As at 2.81 to 2.86 Å. At a charge of 0, with one unpaired electron and 58% of the atoms' spin on one Ta, it has 4 Al at 2.55 to 2.66 Å and 6 As at 2.78 to 2.86 Å. At a charge of −1, it has 4 Al at 2.54 to 2.60 Å and 6 As at 2.85 Å.", "The defect's own relaxation in DD-RSH-CAM gained 0.01 eV at +5, 0.01 eV at +4, 0.02 eV at +3, 0.02 eV at +2, 0.03 eV at +1, 0.02 eV at 0 and 0.02 eV at −1.", "At a charge of +1 the defect can capture a hole from the valence-band top, which frees 1.20 eV. The atoms then move, by 1.4 amu^½ Å in mass-weighted distance, and give 0.19 eV to phonons, so the emission peaks at 1.01 eV. Of that relaxation, 0.06 eV is the correction for the cell's size, mostly for the ions' polarisation beyond it. The motion and its forces are only those within the cell. By the forces that set off that motion, the phonons' mean energy is 41 meV, and so the Huang–Rhys factor is 4.7. That makes the band 0.21 eV wide at half its height in the cold, and 0.26 eV at 300 K. The two states' parabolas cross 1.3 eV up, which is the classical barrier to capture without light. Any error in DD-RSH-CAM's gap passes into these energies. Stiff modes rule the phonons' mean energy, so the Huang–Rhys factor is a lower bound. This isn't the light of a transition within Ta's own d or f shells, which wasn't calculated. This hybrid's light, as it's calculated here, wasn't checked against measurement.", "Where Ta has a partly filled d or f shell, its levels are less sure, since its starting structures and spins come from semilocal functionals, and a hybrid too can misplace such a shell.", "The level (0/−1) lies so near the conduction-band bottom that the charge −1 may not be stable."]}, "run_times": ["HSE06 single point, with a search for lower states, in our DFT code, 2 runs (54 to 55 atoms): 133 to 266 s each on 8 vCPUs (AMD EPYC, Intel Xeon).", "HSE06 relaxation, with a search for lower states, in our DFT code, 8 runs (54 to 55 atoms): 56 to 1,215 s each on 8 vCPUs (AMD EPYC, Intel Xeon).", "HSE06 band edges of the host in our DFT code (2 atoms): 4 s on 16 vCPUs (AMD EPYC).", "DD-RSH-CAM single point, with a search for lower states, in our DFT code, 2 runs (54 to 55 atoms): 137 to 288 s each on 8 vCPUs (AMD EPYC, Intel Xeon).", "DD-RSH-CAM relaxation, with a search for lower states, in our DFT code, 8 runs (54 to 55 atoms): 70 to 1,017 s each on 8 vCPUs (AMD EPYC, Intel Xeon).", "DD-RSH-CAM band edges of the host in our DFT code (2 atoms): 8 s on 16 vCPUs (AMD EPYC).", "HSE06 single point of a reference in our DFT code (1 atoms): 13 s on 8 vCPUs (AMD EPYC).", "r²SCAN single point, with a search for lower states, in our DFT code, 4 runs (54 to 55 atoms): 31 to 114 s each on 8 vCPUs (AMD EPYC, Intel Xeon).", "r²SCAN single point of a reference in our DFT code (1 atoms): 4 s on 8 vCPUs (AMD EPYC)."]}